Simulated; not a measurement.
{"step": "CH3CCHCCH* → CH2CCHCCH* + H*", "face": "CoSi(100)", "about": "Part of a network of reactions for the thermal atomic layer deposition of CoSi on itself. The slab was cut from the crystal at rev-vdW-DF2's lattice (a = 4.419 Å), and is 7.5 Å thick, with its lowest 50% of atoms held and Co and Si outermost. In rev-vdW-DF2 it had the lowest surface energy, by only 1 to 3%, of 29 endings of 6 low-index faces that aren't polar, each in its smallest cell, at chemical potentials midway between those of the film's equilibria with its two neighbouring solids. In rev-vdW-DF2's tests of this slab with Cl, CO and an adatom, a finer k-mesh than the energies' moved an energy of adsorption by up to 0.008 eV (0.5%), a wider cell (where the site was the same) by 0.005 eV (0.3%), and more held layers by 0.01 eV (0.7%), where the percentages are of those energies' mean size. The clean slab has no moment in rev-vdW-DF2, but r²SCAN+rVV10 has a magnetic state that is 20 meV an atom lower, which isn't used.", "method": "Plane-wave PAW DFT in our DFT code. rev-vdW-DF2 made the structures and vibrations, from starts that learned potentials proposed, and r²SCAN+rVV10, optB88-vdW and RPBE are single points on those structures. optB88-vdW is close kin to rev-vdW-DF2, so their agreement shows little, and RPBE has no dispersion, so it binds large fragments too weakly. A star marks what is adsorbed. Each fragment is alone in its cell on a clean face, where a film that grows is crowded and rough. Energies are electronic, with no zero-point energy unless they say so. The slab is Co48Si48, with its lowest 48 atoms held, in a cell of 1.17 nm² by 25 Å, with a dipole correction. Its k-mesh is 2×2 shifted for structures and 3×3 for energies, which are extrapolated from a Gaussian smearing of 0.2 eV. Each energy had a search for lower electronic states. rev-vdW-DF2's also tested for a magnet, and the other methods have spin only where it found one. Wavenumbers are with the slab held still, so by the reduced mass the stretch of a bond to one of its atoms is too low, by up to about half where that atom is much the lighter. Reactants and products are each at their lowest found, and apart, from runs that aren't among those timed here. Atoms count as bonded within 1.22 times the sum of their covalent radii plus 0.1 Å, and hollows of different stacking aren't told apart.", "search": "The learned potential PET-MAD began 18 scans and 40 guesses with the bonds half made, and refined the lowest, which it also tried at 24 other places. Another learned potential climbed from 32 copies of the lowest tops. DFT tried 2 of the lowest paths, and a lower one may exist. Moves between sites and conformers are taken to be faster than the step. One calculator jumped between all these structures, which is the likely cause of any warning on its trajectory's energy.", "known_errors": ["Against 15 barriers of small molecules on Ru, Rh, Ir and NiAl, derived from measurements (three are those of functionals that match molecular beams, one of them RPBE), the mean absolute error was 0.41 eV (46% of the mean size) in rev-vdW-DF2, 0.50 (55%) in r²SCAN+rVV10, 0.35 (39%) in optB88-vdW and 0.16 (18%) in RPBE. On average rev-vdW-DF2 put the 7 from the gas 0.56 eV (77%) too low, the 5 splittings on the surface 0.29 eV (31%) too low and the 3 recombinations 0.28 eV (22%) too high. In rev-vdW-DF2, 29 differences between them of over 0.2 eV (0.87 on average) were 58% off, and 86% had the right sign. So rev-vdW-DF2 missed our pass mark (0.2 eV and 25%, with differences under 50% off and 85% right in sign). RPBE met it. Trends between faces are barely tested. No measured case had a halogen, a precursor or a large ligand, or was on Mo or a silicide.", "A random 162 steps were searched again on PET-MAD alone, about three times as hard and from another seed. In rev-vdW-DF2 its top was over 0.1 eV lower (about 14% of a typical barrier) in 24, and that much higher in 11. Only 10 of the lower ones were converged saddles that lead to the products, and those were at most 0.5 eV lower.", "As a test of the program alone, VASP made r²SCAN+rVV10 single points on the same structures for 1099 steps of smaller fragments without spin. Its barriers differed from our DFT code's by a mean 0.004 eV (0.6% of their mean size), and by at most 0.03."], "outcome": "The top is a saddle that was converged on DFT's forces, with a negative curvature along its mode. DFT relaxations from its two sides gave the structures before and after it. Those could stop at 0.05 eV/Å, so either may be a shelf and no true minimum.", "top_above_the_reactants_eV": {"rev-vdW-DF2": 0.9, "r²SCAN+rVV10": 0.93, "optB88-vdW": 0.93, "RPBE": 1.03, "range": "0.13 eV, 14% of their mean size (0.03 eV without RPBE)"}, "reaction_energy_eV": {"rev-vdW-DF2": 0.55, "r²SCAN+rVV10": 0.58, "optB88-vdW": 0.54, "RPBE": 0.65, "range": "0.11 eV, 19% of their mean size (0.04 eV without RPBE)", "signs": "agree"}, "rates": {"about": "By transition-state theory, at kT/h over the highest in free energy of the top and the two sides, with no tunnelling, diffusion or count of equivalent paths. Where two fragments meet, a constant is per site, and is to be multiplied by both coverages. The adsorbate's atoms vibrate harmonically on a rigid slab, with imaginary modes and those under 50 cm⁻¹ raised to that, which understates the entropy of what is loosely bound.", "°C": [200, 300, 400], "forward": {"rev-vdW-DF2_zero_point_change_to_the_top_eV": -0.14, "rev-vdW-DF2_prefactor_over_the_top_at_300_°C_per_s": "4.1e+12", "log10_rate_constant_per_s": {"rev-vdW-DF2": [4.4, 5.9, 6.9], "r²SCAN+rVV10": [4.1, 5.6, 6.7], "optB88-vdW": [4.1, 5.7, 6.8], "RPBE": [3.1, 4.8, 6.0], "range": [1.3, 1.1, 0.9], "range_without_RPBE": [0.3, 0.3, 0.2]}}, "backward": {"rev-vdW-DF2_zero_point_change_to_the_top_eV": -0.01, "rev-vdW-DF2_prefactor_over_the_top_at_300_°C_per_s": "9.9e+12", "log10_rate_constant_per_s": {"rev-vdW-DF2": [9.3, 10.0, 10.5], "r²SCAN+rVV10": [9.3, 10.0, 10.5], "optB88-vdW": [9.0, 9.7, 10.2], "RPBE": [9.1, 9.8, 10.3], "range": [0.3, 0.3, 0.3], "range_without_RPBE": [0.3, 0.3, 0.3]}}}, "in_rev-vdW-DF2": {"apart": {"CH3CCHCCH*": "C to 1 Co and 2 Si; C to 2 Co and 1 Si; C to 1 Co; C to 1 Co and 1 Si", "CH2CCHCCH*": "C to 1 Co and 1 Si (×2); C to 2 Co; C to 1 Co", "H*": "H to 1 Co and 1 Si"}, "along_the_path": {"before": {"eV_against_the_top_on_the_structures_mesh": -0.48, "parting_C7–H8_Å": 1.13, "bonded": "C to 1 Co and 1 Si (×2); C to 2 Co"}, "top": {"eV_against_the_top_on_the_structures_mesh": 0.0, "parting_C7–H8_Å": 1.84, "bonded": "C to 1 Co and 1 Si (×2); C to 2 Co; C to 1 Co; H to 1 Co"}, "after": {"eV_against_the_top_on_the_structures_mesh": -0.1, "parting_C7–H8_Å": 2.4, "bonded": "C to 1 Co and 1 Si (×2); C to 2 Co; C to 1 Co; H to 2 Co"}}, "at_the_top": {"bonds_to_the_slab_Å": {"C1–Si(s)": [1.84], "C1–Co(s)": [2.03], "C3–Co(s)": [2.02, 2.06], "C6–Si(s)": [1.89], "C6–Co(s)": [2.12], "C7–Co(s)": [2.1], "H8–Co(s)": [1.49]}, "own_bonds_Å": {"C1–C3": 1.44, "C3–C4": 1.41, "C4–C6": 1.43, "C6–C7": 1.42}, "bader_charge_e": -1.92, "bader_charges_e": {"C1": -0.84, "C3": -0.31, "C4": -0.04, "C6": -0.73, "C7": -0.1}, "work_function_eV": {"clean": 4.79, "with_it": 4.34}, "d_band_centre_of_the_bonded_atoms_when_clean_eV": -1.15, "largest_move_of_a_slab_atom_Å": 0.24, "wavenumbers_cm-1": "519i 174 212 232 324 336 359 387 443 491 511 557 660 747 795 806 950 995 1053 1079 1160 1199 1325 1389 1438 1935 2990 2999 3012 3079", "structure_Å": "C1 0.00 0.00 1.40; H2 -0.52 -0.06 2.36; C3 1.03 0.95 1.09; C4 1.47 2.00 1.91; H5 1.00 2.14 2.90; C6 2.59 2.81 1.55; C7 2.95 4.06 2.13; H8 2.43 5.49 1.10; H9 2.31 4.46 2.93; H10 4.00 4.33 2.20; Si(s) 0.31 -1.19 0.03; Co(s) -0.69 1.32 0.02; Co(s) 1.84 0.58 -0.73; Si(s) 3.55 2.10 0.08; Co(s) 2.42 4.37 0.12"}}, "run_times": ["a search for a fragment's poses with the learned potential PET-MAD (106 atoms): 958 s on 16 vCPUs (AMD EPYC).", "a search for a step's saddles with the learned potential PET-MAD (106 atoms): 1,377 s on 16 vCPUs (AMD EPYC).", "rev-vdW-DF2 search for a saddle and its ends in our DFT code, with the learned potential PET-MAD choosing the steps (106 atoms): 779 s on 16 vCPUs (AMD EPYC).", "rev-vdW-DF2 relaxation of a slab in our DFT code (96 atoms): 26 s on 16 vCPUs (AMD EPYC).", "rev-vdW-DF2 single point on a slab in our DFT code, with a search for lower electronic states, 3 runs (96 to 106 atoms): 18 to 655 s each on 16 vCPUs (AMD EPYC).", "r²SCAN+rVV10 single point on a slab in our DFT code, with a search for lower electronic states, 2 runs (96 to 106 atoms): 173 to 224 s each on 16 vCPUs (AMD EPYC).", "optB88-vdW single point on a slab in our DFT code, with a search for lower electronic states, 2 runs (96 to 106 atoms): 42 to 70 s each on 16 vCPUs (AMD EPYC).", "RPBE single point on a slab in our DFT code, with a search for lower electronic states, 2 runs (96 to 106 atoms): 36 to 77 s each on 16 vCPUs (AMD EPYC).", "searches for saddles and their ends with a learned potential, and not DFT (106 atoms): 8 s on one shared H100.", "rev-vdW-DF2 force constants of an adsorbate by finite differences in our DFT code, 2 runs (106 atoms): 776 to 807 s each on 16 vCPUs (AMD EPYC)."]}